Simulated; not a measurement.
{"formula": "ZnGa2O4", "space_group": "Imma", "property": "point defect", "of": {"defect": "Mg on Ga's site", "site": ["Ga", "4a", 0, 0, 0]}, "method": {"name": "HSE06 supercell at one k-point, with the atoms held where r²SCAN left them after a search in PBEsol, and corrected for its size", "program": "VASP 6.6.1, with our DFT code for the band gap and the permittivities, and pydefect 0.10.1 for the correction", "known_error": "Only two deep acceptors' levels were checked, which were 0.06 and 0.13 eV deeper than measured; it binds localised holes less deeply than our study in r²SCAN, by up to 2 eV in the widest gaps."}, "notes": ["Only the nearest neighbours are listed, so longer bonds may be left out.", "The remaining notes are on the crystal's structure and ground state.", "The gap of an oxide of Zn, Cd, In or tetravalent Sn in r²SCAN is often half the real one."], "caution": "Some of these results are doubtful; see the notes after them.", "structure": {"cell": {"a": 5.811, "b": 5.934, "c": 8.328}, "sites": [["Zn", "4c", 0.25, 0.25, 0.25], ["Ga", "4a", 0, 0, 0], ["Ga", "4e", 0, 0.25, 0.6347], ["O", "8h", 0, 0.005, 0.2354], ["O", "8i", 0.2352, 0.25, 0.9979]], "relaxed_in": "r²SCAN", "starting_structure": "a guess, made by putting other elements into another crystal's structure, and relaxing or resizing it with learned potentials"}, "values": {"host_band_gap_eV": 3.36, "stable_charges": [0, -1], "further_charges_may_be_stable": true, "transition_levels": [{"charges": "0/-1", "above_valence_band_eV": null, "below_conduction_band_eV": null}]}, "ground_state": {"method": "r²SCAN", "program": "our DFT code", "energy_above_hull_meV_per_atom": 57, "magnetic_order": "none"}, "notes_on_the_results": {"notes": ["Charges from +1 to −1 were calculated, in a supercell of 84 atoms whose images lie 10.2 Å apart. There, at one mean-value k-point, away from Γ, VASP relaxed ten defect structures with PBEsol, and then, with r²SCAN, the best at each charge that the defect held. A relaxation stops, often at its first step in the second functional, once it is predicted to gain under 4 meV more in the first or 8 meV in the second, and that gain is counted. One that runs out of steps may have up to 50 meV left. The size correction (after Kumagai and Oba) uses a static permittivity of 10.8 to 11.9 by axis. Of two sites it is on the one that is lowest at a charge of −1, by 0.14 eV in PBEsol. Its other charges were started only there, and on another site its levels may differ.", "VASP then ran HSE06 on two of the defect's structures and on the perfect cell, with the atoms held. Those are the states that were stable in r²SCAN or might become so, and the hybrid hasn't tested any other charge. The valence-band top is the perfect cell's highest level, moved by r²SCAN's step from its k-point to the true top, and the gap of 3.4 eV is HSE06's by our DFT code.", "As the Fermi level rises through the gap, the defect's charge goes from 0 to −1. (0/−1) isn't settled: at a charge of 0, the study in r²SCAN, with self-interaction taken out, traps its hole, and the hybrid binds it less than that study does, and by under 0.6 eV if at all, on a structure from that study. It isn't known whether the defect can turn positive.", "Counting from the valence-band top, the study from r²SCAN's energies, in the same gap, has (0/−1) at 0.76 eV. That study's energy at a charge of 0 isn't plain r²SCAN's, whose self-interaction tends to spread a carrier. The trapped hole's energy is taken from its orbital, as calculated in the same structure without that carrier.", "At a charge of −1, it has 6 O at 2.02 to 2.07 Å, where Ga had 6 O at 1.96 to 2.02 Å.", "With self-interaction taken out, the study in r²SCAN traps a hole 0.76 eV from the valence-band top, at a charge of 0. Methods can differ by half an eV or more on such a carrier, even on one structure.", "These further numbers aren't settled. A state at a charge of 0 isn't counted, since a carrier is bound less than in r²SCAN with its self-interaction taken out. If it is counted, then by HSE06's own states, at 0 and −1, (0/−1) lies 0.35 eV above the valence-band top.", "No starting structure put a second hole into the first one's distortion, so a state with two may lie lower than any here, which would deepen its level or add one.", "HSE06 often makes so wide a gap too narrow, by a few tenths of an eV or, in the widest, by over 2 eV, so levels may lie further from one edge or both than is given, and one just inside the true gap may be missed.", "The remaining notes are on the crystal's structure and ground state.", "The crystal lies 57 meV per atom above another structure of this formula, one from the Materials Project in space group Fd-3m."]}, "run_times": {"this_property": ["Our DFT code, r²SCAN single point (14 atoms, 4×4×4 k-mesh): 8 s on 4 vCPUs (AMD EPYC).", "Our DFT code, HSE06 single point (14 atoms, 4×4×4 k-mesh): 16 s on 16 vCPUs (AMD EPYC).", "Our DFT code, r²SCAN single point with band energies (14 atoms, 5×5×5 k-mesh, bands at 4 k-points): 12 s on 4 vCPUs (AMD EPYC).", "Our DFT code, r²SCAN DFPT Γ-point phonons, permittivity and Born charges with their ground state (14 atoms, 5×5×5 k-mesh, further k-points of its own for the field's response): 43 s on 16 vCPUs (AMD EPYC).", "pydefect, finite-size charge corrections, 16 runs: 2 to 4 s each on 4 vCPUs, summing to 39 s.", "Its runs, timed or not, include those on the perfect crystal, and the semilocal search for the defect's structures."]}}